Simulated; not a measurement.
{"formula": "La5Au2Zn", "space_group": "I4/mcm", "property": "electric field gradients and quadrupole couplings", "method": {"name": "r²SCAN", "program": "dft", "known_error": "These runs use the DFT code's usual PAW data, as the ground state did."}, "notes": ["The gradients are for atoms at rest. Vzz is the tensor's principal value of largest size. A coupling is the size of eQVzz/h, for the isotope's tabulated quadrupole moment Q (Stone, IAEA, INDC(NDS)-0833, 2021). A site's number counts its element's sites in the structure's order.", "Spin–orbit coupling is left out, which can move the gradients at and beside Au. In our tests it moved some heavy elements' by next to nothing, and Bi's in Bi₂Se₃ by over half.", "The gradients are those of the magnetic state, whose order, uneven filling of the orbitals or slight distortion can give a site a gradient or an asymmetry that the structure's symmetry forbids. Where it makes a site's atoms differ, the largest is given. An NQR line leaves out the hyperfine field of that order, which would split it."], "caution": "Some of these results are doubtful; see the notes after them.", "structure": {"cell": {"a": 8.52, "c": 12.991}, "sites": [["La", "4c", 0, 0, 0], ["La", "16l", 0.1604, 0.6604, 0.1491], ["Au", "8h", 0.369, 0.869, 0], ["Zn", "4a", 0, 0, 0.25]], "relaxed_in": "r²SCAN", "starting_structure": "a guess, made by putting other elements into a known structure and scaling its cell"}, "values": {"sites": {"La1": {"Vzz_1e21_V_per_m2": 5.2, "asymmetry": 0.0, "isotope": "139La", "quadrupole_coupling_size_MHz": 25.9, "highest_NQR_line_MHz": 5.55}, "La2": {"Vzz_1e21_V_per_m2": 9.78, "asymmetry": 0.47, "isotope": "139La", "quadrupole_coupling_size_MHz": 48.7, "highest_NQR_line_MHz": 10.2}, "Au": {"Vzz_1e21_V_per_m2": 10.0, "asymmetry": 0.73, "Vzz_axis": "along c", "isotope": "197Au", "quadrupole_coupling_size_MHz": 133, "highest_NQR_line_MHz": 72.0}, "Zn": {"Vzz_1e21_V_per_m2": 2.95, "asymmetry": 0.0, "isotope": "67Zn", "quadrupole_coupling_size_MHz": 8.71, "highest_NQR_line_MHz": 2.61}}}, "ground_state": {"method": "r²SCAN", "program": "dft", "energy_above_hull_meV_per_atom": 44, "magnetic_order": "ferromagnetic", "kind_of_order_is_decided_in_this_method": false}, "notes_on_the_results": {"notes": ["By Löwdin's projections in the DFT code, Au's d orbitals hold 9.52 electrons, and dxy + dx²−y² − (dxz + dyz)/2 − dz² is −0.02, with z along the axis of Vzz. These counts move charge from anions to cations, so they compare only between sites with like neighbours, and to about 0.03 electron. A positive imbalance makes Vzz more positive, but uneven p orbitals, which aren't counted, often outweigh it.", "The gradient at Au is less sure than the known error says. Those of linear gold(I) were 11 to 38% too small, and those of square-planar gold(III) up to 1.9 mm/s off, most of all where the measured one is near zero.", "At La1, La2 and Zn, a coarser mesh of k-points may change the gradient by up to a quarter, or by 0.04 × 10²¹ V/m² where it is small.", "The remaining notes are on the crystal's structure and ground state.", "The crystal's relaxation moved far from the starting structure.", "The magnetic order is undecided, since a rougher run with opposed spins, which are slight within the atomic spheres, ended near or below parallel spins and wasn't followed up. DFT often gives a metal weak moments that the real one lacks, so this one's may not be real."]}, "run_times": {"this_property": ["r²SCAN single point with electric field gradients (16 atoms, 432 k-points, spin-polarised): 3.0 min on 16 vCPUs (Intel Xeon).", "r²SCAN single point with electric field gradients on a coarser k-mesh as a check (16 atoms, 200 k-points, spin-polarised): 6.4 min on 4 vCPUs (Intel Xeon).", "r²SCAN single point (16 atoms, 200 k-points, spin-polarised): 59 s on 16 vCPUs (AMD EPYC).", "Together these used 89 vCPU-minutes."]}}